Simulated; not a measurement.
{"subject": "A step of wet etching: the Si–H bond of SiH(SiH₃)₂–H, attacked in water by water, with 2 further water molecules", "context": "The cluster is a free molecule that stands for one site of silicon, with no lattice to hold it. The etchant is met in rinses and every aqueous bath. Clusters and etchants are crossed systematically, so this needn't be a workable etch, and one step's rate isn't a film's etch rate.", "cluster_smiles": "[SiH3][SiH:1]([SiH3])[H:2]", "etchant_smiles": "[OH2:3]", "numbered_atoms": "1 is the centre, 2 leaves it, and 3 or an atom like it attacks. Protons on N, O, S and halogens are free to move, so the names are of the starting forms.", "total_charge": 0, "method": {"search": "A learned potential (OrbMol-v2), with a correction for the solvent that we fitted to DFT, searched at random for the complexes, intermediates and saddles, with protons passing directly or by way of the other molecules. It kept only paths on which the named etchant breaks the named bond, though a water may bind the centre too, and which leave the cluster's other bonds whole. So an attack by another of the molecules, on another bond or on a capping group may be faster. Most of that search ran on a quicker network that we taught to copy the potential, which then refined the lowest. All structures are closed shells, so no path by way of radicals, or of the solid's own electrons and holes, was searched.", "structures_and_vibrations": "B3LYP-D4 in PySCF, in a C-PCM continuum of water with SMD's radii (but at least 2 Å for metals), then converged the lowest candidates, followed each saddle downhill to both its ends by relaxations in short steps, and gave the vibrations, by differences of its forces. Its basis is def2-SVP on H to F, and def2-TZVP on heavier atoms without the main groups' f functions, with diffuse functions on N, chalcogens and halogens. Every structure, vibration and energy here is from DFT or beyond. ", "energies": "Final energies are single points by PySCF, in the def2-TZVPD basis with density fitting, in SMD's continuum of water at 25 °C, with SMD18's radii for Br and I and at least 2 Å for each metal. Elements past Kr have def2's scalar-relativistic core potentials, and there is no other relativity, no spin–orbit coupling and no counterpoise correction. The second continuum is C-PCM, with 1.2 times the van der Waals radii (1.32 Å for H, and at least 2.4 Å for metals) and no surface tensions. The values in a vacuum are on the same structures. There most ions with two or more negative charges don't bind their last electrons, which only the basis holds in. CCSD(T) is a composite estimate of its basis limit in a vacuum, with ωB97M-V's solvation energy added: Hartree–Fock in quadruple zeta, MP2's correlation extrapolated from triple and quadruple zeta (both by PySCF), and Psi4's DLPNO-CCSD(T) less its local MP2 in triple zeta, with its normal cut-offs, but for a tight one on pairs and looser ones on triples. The bases are jun-cc-pV(n+d)Z for H, B to F and Al to Cl, cc-pwCVnZ for the d block, and aug-cc-pwCVnZ less its highest diffuse shell for the heavier p block, with core potentials from Cu on. The d block's outer cores and the heavier p block's d shells are correlated, and other cores are frozen. On 14 small reactions of ours, the local approximation was 0.014 eV (0.6% of their mean size) from canonical CCSD(T) on average, and at most 0.04 eV (3%), and bound every complex a little too weakly.", "charges_and_bond_orders": "Charges, Wiberg's bond orders (both in intrinsic atomic orbitals) and frontier levels are ωB97M-V's in SMD. Atoms are numbered by their lines in that point's own structure, and angles are in degrees.", "free_energies": "A free energy adds to each method's energy the zero-point and thermal terms of a rigid rotor and harmonic oscillator, with Grimme's free-rotor entropy for soft modes, at 1 mol/L. Each state is the lowest arrangement that was found for it, with no symmetry number or entropy of conformers, so values are for one bond. Changes of conformer and of hydrogen bonds, the moves of protons away from an intermediate's centre or within the reactants' and products' complexes, and a metal's uptake of water are all taken to be fast.", "barriers_and_rates": "The barrier is the largest rise in free energy along the path, from the separate reactants, their complex, or any intermediate that is reached before that rise's top. B3LYP-D4, with estimated thermal terms, judges which minima off the path are so reached. But where such a minimum seemed deep enough to raise the barrier, and its way in lay within about 30 kJ/mol of that top, ωB97M-V at 25 °C settles it for all methods. Every method's barrier is along the path that is lowest by ωB97M-V, which needn't be its own lowest. Rates are Eyring's, with no tunnelling or recrossing. The continuum is that of pure water at 25 °C at every temperature, which is a rough stand-in for a hot or concentrated bath, and its own entropy is counted in the energy. Bringing molecules together costs a gas's entropy here, so a barrier from the separate reactants probably grows too fast with temperature, by roughly 15 kJ/mol in 100 K, and these rates give no reliable activation energy."}, "known_errors": "These calculations missed their check against measurements, in every method. On 31 measured rates of molecules in water, ωB97M-V's barriers are 13 kJ/mol (17%) off on average, which is over a hundredfold in rate. It orders 49 of 53 clearly different pairs of molecules' rates rightly, but its differences are about as far off as the measured ones are large. Against 19 etch rates of Si, Ge and their compounds, each taken as one site's barrier, it's 27 kJ/mol (30%) off, and orders only 16 of 21 clear pairs rightly, so it doesn't predict selectivities. Its 22 activation energies are 30 kJ/mol (51%) too low on average. No molecule tested an oxidation, fluoride's attack on Si, or any bond of Si or Ge but Si–O, and nothing tested HfO₂, ZrO₂, a low-k film or any III–V compound but AlN. For Si–Si and Si–H bonds, ωB97M-V's barriers are 4 kJ/mol (5%) off on average against five etch rates of silicon, in baths with no oxidant. In our own tests, three new searches in place of the one, with an earlier and less thorough way of following them up, moved 102 barriers by 4 kJ/mol (6%) on average, 13 of them by over 10, and by at most 26. Converging and vibrating the structures again in a triple-zeta basis on every atom moved 21 smaller cases' barriers by 1.2 kJ/mol (1.4%) on average, and by at most 4. The forces leave out the grid's response. Adding it, on a finer grid, moved 34 structures' free energies by 0.3 kJ/mol on average (0.4% of a typical barrier), and by at most 3.", "separate_reactants": {"about": "The zero of every level is the cluster alone at 1 mol/L, and the etchant together with its waters at 18.4 mol/L, which is pure water's 55.3 shared among such clusters, each in the continuum.", "cluster": {"centre": "Si2", "centre's_charge": 0.2, "centre's_neighbours": [{"atoms": "Si2–H7", "group": "H, which leaves", "length_ang": 1.489, "bond_order": 0.96, "charge": -0.11}, {"atoms": "Si2–Si1", "group": "SiH₃", "length_ang": 2.347, "bond_order": 1.01, "charge": 0.4, "angle_from_the_leaving_atom": 110}, {"atoms": "Si2–Si3", "group": "SiH₃", "length_ang": 2.348, "bond_order": 1.01, "charge": 0.4, "angle_from_the_leaving_atom": 110}, {"atoms": "Si2–H8", "group": "H", "length_ang": 1.489, "bond_order": 0.96, "charge": -0.11, "angle_from_the_leaving_atom": 108}], "highest_filled_eV": -9.796, "lowest_empty_eV": 1.121}, "etchant_with_its_waters": {"molecules": "3 H₂O", "highest_filled_eV": -11.383}}, "mechanism": "direct: no adduct of the new group was found to lie on the path", "lowest_path_found": [{"point": "the reactants' complex", "molecules": "Si₃H₈ + 3 H₂O", "free_energy_at_25_C_kJ_per_mol": {"ωB97M-V": 25.9, "PBE0-D3(BJ)": 25.1, "r²SCAN-D4": 25.2, "LC-ωPBE-D3(BJ)": 24.7, "CCSD(T)": 28.7, "ωB97M-V in C-PCM": 32.2}, "energy_without_thermal_terms_by_ωB97M-V_kJ_per_mol": -18.5, "centre": "Si2", "centre's_charge": 0.19, "centre's_neighbours": [{"atoms": "Si2–H4", "group": "H, which leaves", "length_ang": 1.487, "bond_order": 0.96, "charge": -0.11}, {"atoms": "Si2–Si1", "group": "SiH₃", "length_ang": 2.348, "bond_order": 1.01, "charge": 0.4, "angle_from_the_leaving_atom": 111}, {"atoms": "Si2–Si3", "group": "SiH₃", "length_ang": 2.348, "bond_order": 1.01, "charge": 0.39, "angle_from_the_leaving_atom": 110}, {"atoms": "Si2–H11", "group": "H", "length_ang": 1.49, "bond_order": 0.96, "charge": -0.11, "angle_from_the_leaving_atom": 108}]}, {"point": "saddle 1", "what": "Between the two ends of its descents, Si2–O5 forms, Si2–H4 breaks, H15 moves from O7 to O6, H16 moves from O6 to H4 and H17 moves from O5 to O7.", "unstable_mode_per_cm": "329i", "that_mode_mostly_changes": ["H4–H16", "Si2–H4", "O6–H16"], "free_energy_at_25_C_kJ_per_mol": {"ωB97M-V": 145.8, "PBE0-D3(BJ)": 130.4, "r²SCAN-D4": 119.9, "LC-ωPBE-D3(BJ)": 148.6, "CCSD(T)": 159.7, "ωB97M-V in C-PCM": 151.7}, "energy_without_thermal_terms_by_ωB97M-V_kJ_per_mol": 100.2, "centre": "Si2", "centre's_charge": 0.58, "centre's_neighbours": [{"atoms": "Si2–H4", "group": "H, which leaves", "length_ang": 1.699, "bond_order": 0.43, "charge": -0.31}, {"atoms": "Si2–Si1", "group": "SiH₃", "length_ang": 2.353, "bond_order": 0.94, "charge": 0.34, "angle_from_the_leaving_atom": 83}, {"atoms": "Si2–Si3", "group": "SiH₃", "length_ang": 2.351, "bond_order": 0.95, "charge": 0.33, "angle_from_the_leaving_atom": 86}, {"atoms": "Si2–O5", "group": "OH", "length_ang": 1.735, "bond_order": 0.61, "charge": -0.87, "hydrogen_bonds_accepted": 1, "angle_from_the_leaving_atom": 83}, {"atoms": "Si2–H11", "group": "H", "length_ang": 1.544, "bond_order": 0.76, "charge": -0.26, "angle_from_the_leaving_atom": 173}], "other_changing_bonds": [{"atoms": "H4–H16", "length_ang": 1.17, "bond_order": 0.24}, {"atoms": "O6–H15", "length_ang": 1.052, "bond_order": 0.6}, {"atoms": "O6–H16", "length_ang": 1.096, "bond_order": 0.56}, {"atoms": "O7–H15", "length_ang": 1.467, "bond_order": 0.23}]}, {"point": "the products' complex", "molecules": "Si₃H₈O + H₂ + 2 H₂O", "free_energy_at_25_C_kJ_per_mol": {"ωB97M-V": -26.4, "PBE0-D3(BJ)": -22.7, "r²SCAN-D4": -32.0, "LC-ωPBE-D3(BJ)": -23.4, "CCSD(T)": -22.7, "ωB97M-V in C-PCM": -26.6}, "energy_without_thermal_terms_by_ωB97M-V_kJ_per_mol": -49.6, "centre": "Si2", "centre's_charge": 0.7, "centre's_neighbours": [{"atoms": "Si2–H4", "group": "H₂, which leaves", "length_ang": 3.854, "bond_order": 0, "charge": -0.0}, {"atoms": "Si2–Si1", "group": "SiH₃", "length_ang": 2.357, "bond_order": 0.96, "charge": 0.34}, {"atoms": "Si2–Si3", "group": "SiH₃", "length_ang": 2.357, "bond_order": 0.95, "charge": 0.34}, {"atoms": "Si2–O7", "group": "OH", "length_ang": 1.66, "bond_order": 0.77, "charge": -0.93, "hydrogen_bonds_accepted": 0}, {"atoms": "Si2–H11", "group": "H", "length_ang": 1.489, "bond_order": 0.92, "charge": -0.14}]}], "barrier": {"at_25_C_kJ_per_mol": {"ωB97M-V": 145.8, "PBE0-D3(BJ)": 130.4, "r²SCAN-D4": 119.9, "LC-ωPBE-D3(BJ)": 148.6, "CCSD(T)": 159.7, "ωB97M-V in C-PCM": 151.7}, "range_over_the_methods_kJ_per_mol": 39.8, "that_range_as_percent_of_ωB97M-V's_barrier": 27, "by_ωB97M-V_it_runs": "from the separate reactants to saddle 1", "its_parts_by_ωB97M-V_kJ_per_mol": {"energy_in_a_vacuum": 103.6, "the_continuum": -3.4, "zero_point_energy": -0.9, "thermal_enthalpy": -6.4, "minus_T_times_entropy": 52.9}, "the_same_rise_by_the_structures'_B3LYP-D4_kJ_per_mol": 155.9}, "rates": [{"celsius": 25, "barrier_by_ωB97M-V_kJ_per_mol": 145.8, "log10_of_the_rate_per_second_in_pure_water": {"ωB97M-V": -12.8, "PBE0-D3(BJ)": -10.1, "r²SCAN-D4": -8.2, "LC-ωPBE-D3(BJ)": -13.2, "CCSD(T)": -15.2, "ωB97M-V in C-PCM": -13.8}}, {"celsius": 80, "barrier_by_ωB97M-V_kJ_per_mol": 155.7, "log10_of_the_rate_per_second_in_pure_water": {"ωB97M-V": -10.2, "PBE0-D3(BJ)": -7.9, "r²SCAN-D4": -6.3, "LC-ωPBE-D3(BJ)": -10.6, "CCSD(T)": -12.2, "ωB97M-V in C-PCM": -11.0}}, {"celsius": 160, "barrier_by_ωB97M-V_kJ_per_mol": 170.3, "log10_of_the_rate_per_second_in_pure_water": {"ωB97M-V": -7.6, "PBE0-D3(BJ)": -5.7, "r²SCAN-D4": -4.4, "LC-ωPBE-D3(BJ)": -7.9, "CCSD(T)": -9.3, "ωB97M-V in C-PCM": -8.3}}], "net_reaction": {"about": "That bond's reaction with the neutral reagent, between separate molecules in the continuum with no explicit water, each at 1 mol/L but for water, which is pure. Against eight measured equilibria, ωB97M-V's net reactions are 28 kJ/mol (109%) too favourable for the four in which HF replaces a borate's OH, and 6 (47%) off on average for the rest.", "smiles": "O + [SiH3][SiH2][SiH3] >> O[SiH]([SiH3])[SiH3] + [H][H]", "free_energy_at_25_C_kJ_per_mol": {"ωB97M-V": -41.3, "PBE0-D3(BJ)": -34.7, "r²SCAN-D4": -45.9, "LC-ωPBE-D3(BJ)": -37.4, "CCSD(T)": -39.3, "ωB97M-V in C-PCM": -48.6}, "energy_without_thermal_terms_by_ωB97M-V_kJ_per_mol": -28.4}, "starts_in_the_search": 9308, "series": ["Si–H, with H or SiH₃ on the centre, in which what changes is the number of SiH₃ groups on the centre", "MH–H with two M′H₃ groups, in which what changes is the elements M and M′", "SiH(SiH₃)₂–H with each etchant"], "structures_ang": {"the separate cluster": ["Si 0.111 -1.782 0.814", "Si -0.860 0.305 0.353", "Si 0.521 1.559 -1.073", "H 0.327 -2.533 -0.451", "H 1.427 -1.596 1.481", "H -0.759 -2.597 1.703", "H -2.189 0.105 -0.289", "H -1.071 1.049 1.626", "H -0.070 2.893 -1.359", "H 0.709 0.839 -2.360", "H 1.854 1.757 -0.445"], "the reactants' complex": ["Si -0.103 -1.996 1.563", "Si 0.310 -1.488 -0.692", "Si 2.282 -0.228 -0.883", "H -0.830 -0.737 -1.280", "O -0.767 1.973 0.814", "O -2.960 0.289 0.987", "O -0.354 2.358 -1.890", "H -1.400 -2.701 1.739", "H 0.981 -2.880 2.069", "H -0.114 -0.759 2.386", "H 0.466 -2.757 -1.457", "H 2.509 0.218 -2.283", "H 2.212 0.973 -0.010", "H 3.448 -1.048 -0.456", "H 0.030 1.584 1.204", "H -0.553 2.091 -0.142", "H -3.038 0.034 1.918", "H -2.164 0.869 0.954", "H -0.487 1.544 -2.400", "H 0.532 2.662 -2.142"], "saddle 1": ["Si 2.457 1.321 -0.857", "Si 1.064 -0.304 0.119", "Si 0.193 -1.679 -1.577", "H -0.164 0.795 -0.296", "O 0.338 -0.186 1.691", "O -2.401 1.015 -0.027", "O -2.293 -0.215 2.148", "H 1.848 1.863 -2.107", "H 3.834 0.850 -1.200", "H 2.636 2.491 0.057", "H 2.153 -1.248 0.671", "H -1.038 -2.386 -1.110", "H -0.218 -0.873 -2.764", "H 1.125 -2.743 -2.059", "H -2.503 0.517 0.894", "H -1.320 0.950 -0.198", "H -1.300 -0.292 2.067", "H -2.613 1.956 0.113", "H -2.636 -1.122 2.095", "H 0.838 -0.709 2.340"], "the products' complex": ["Si -0.920 -2.278 0.598", "Si 0.800 -0.827 1.299", "Si 2.288 -0.456 -0.491", "H 1.008 2.789 -0.019", "O -1.817 1.726 0.609", "O -1.371 0.990 -2.003", "O 0.201 0.581 1.944", "H -0.343 -3.600 0.232", "H -1.622 -1.736 -0.597", "H -1.929 -2.485 1.672", "H 1.564 -1.488 2.393", "H 3.374 0.491 -0.119", "H 2.911 -1.750 -0.889", "H 1.583 0.095 -1.680", "H -2.663 1.334 0.872", "H -0.548 1.025 1.459", "H -0.412 1.033 -2.147", "H -1.697 1.468 -0.339", "H 1.172 3.046 -0.716", "H -1.580 0.044 -2.076"]}, "run_times": ["search by a learned potential (OrbMol-v2) plus a model of solvation, 4 runs (9 to 20 atoms): 17 to 965 s each on 16 vCPUs (AMD EPYC).", "convergence of saddles, with the descents to their ends, by B3LYP-D4 in C-PCM water, in PySCF, 3 runs (20 atoms): 480 to 883 s each on 8 vCPUs (AMD EPYC).", "relaxation of the lowest candidates by B3LYP-D4 in C-PCM water, in PySCF, 2 runs (20 atoms): 201 to 395 s each on 8 vCPUs (AMD EPYC, Intel Xeon).", "vibrations by B3LYP-D4 in C-PCM water, in PySCF, 3 runs (20 atoms): 181 to 309 s each on 16 vCPUs (AMD EPYC, Intel Xeon).", "relaxation of the lowest candidates by B3LYP-D4 in C-PCM water, in PySCF, 5 runs (2 to 12 atoms): 12 to 125 s each on 4 vCPUs (AMD EPYC).", "vibrations by B3LYP-D4 in C-PCM water, in PySCF, 5 runs (2 to 12 atoms): 4 to 205 s each on 4 vCPUs (AMD EPYC, Intel Xeon).", "search by a learned potential (OrbMol-v2) plus a model of solvation, 2 runs (2 to 3 atoms): 10 to 13 s each on 4 vCPUs (AMD EPYC).", "def2-TZVPD single points in PySCF, in four functionals in SMD water, and in ωB97M-V also in C-PCM and a vacuum, 8 runs (2 to 20 atoms): 5 to 278 s each on 4 vCPUs (AMD EPYC)."]}